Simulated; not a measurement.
{"formula": "Mo2N", "space_group": "I4_1/amd", "property": "dilute substitutional solute", "of": {"solute": "Fe"}, "method": {"name": "r²SCAN supercell, relaxed in a fixed cell and corrected for its strain", "program": "dft", "known_error": "In pure non-magnetic metals, plain r²SCAN missed 22 measured heats of solution by 0.13 eV on average and up to 0.5, 32 changes of volume by 0.6 Å³ and up to 3.8, with transition metals' the worst, and 18 bindings with a vacancy by 0.07 eV and up to 0.2, and all three heats at saturation were 0.3 to 0.7 eV too high; no compound was checked."}, "notes": ["One atom of Fe took the place of one of Mo or N in a supercell of 72 atoms that repeats every 9.9 Å, and the atoms were relaxed in the fixed cell. Each of two unlike sites was calculated.", "No site between the atoms was calculated. Each relaxation kept its starting symmetry, so a lower form with less would have been missed. Zero-point motion and the entropy of vibrations are left out.", "The remaining notes are on the crystal's structure and ground state.", "A real form can lie above another if it is made at high pressure or temperature. DFT can also misrank two forms, as r²SCAN puts rutile above anatase, and hcp Co above bcc."], "caution": "The crystal's structure or ground state is in some doubt; see the notes after the results.", "values": {"replaces": "Mo", "heat_of_solution_from_its_element_eV": 0.53, "chemical_potential_of_the_replaced_atom_for_that_heat_from_its_element_eV": 0.0, "heat_of_solution_at_saturation_eV": 0.53, "change_of_volume_Å3_per_solute_atom": -2.1, "solute_moment_μB": 2.9}, "structure": {"origin_choice": 2, "cell": {"a": 4.256, "c": 7.922}, "sites": [["Mo", "8e", 0, 0.25, 0.1386], ["N", "4a", 0, 0.75, 0.125]], "relaxed_in": "r²SCAN", "starting_structure": "a measured one from the Crystallography Open Database"}, "ground_state": {"method": "r²SCAN", "program": "dft", "energy_above_hull_meV_per_atom": 44, "magnetic_order": "none"}, "notes_on_the_results": {"notes": ["Its heat of solution on Mo is 0.53 eV, counted from ferromagnetic bcc Fe (space group Im-3m). That is for the growth of the host that favours the solute most, with a chemical potential, counted from the element at 0 K, of 0.00 eV for Mo, in equilibrium with solid Mo₅N₆ (structure by analogy). It would be 3.77 eV on N, in the growth that favours each. None of the compounds of Fe that were calculated would form first in that growth, so the heat at saturation is the same. The higher that is, the less dissolves. The host lies 44 meV per atom above its competing phases, which set the chemical potentials. Its own atoms' are on average that much higher, and one element's may be several times that, which would shift the heats. r²SCAN puts the magnetic metal Fe too low in energy beside many of its compounds, so a heat that is counted from it may be some tenths of an eV too high, above all where the solute loses its moment.", "Relaxing moves the nearest atoms: 3 N by 0.03 to 0.16 Å inwards. By the cell's stress and the host's bulk modulus, each atom of Fe would shrink the crystal by 2.1 Å³, or 18% of a mean atom's volume. The Fe has a moment of 2.93 μB. A real solute's may fluctuate or be screened, which this calculation can't show, and its size and heat depend on it.", "The remaining notes are on the crystal's structure and ground state.", "Another structure of this formula, one built by analogy with a form of Tc₂N, in space group P6_3/mmc, lies 25 meV per atom below the crystal."]}, "run_times": {"this_property": ["Choice of a supercell: 2 s on 16 vCPUs (Intel Xeon).", "r²SCAN single point, 8 runs: from 18 s (6 atoms, 2,160 k-points) to 5.8 min (72 atoms, 180 k-points) on 16 vCPUs (AMD EPYC), summing to 22 min.", "r²SCAN single point (72 atoms, 180 k-points, spin-polarised): 6.8 min on 32 vCPUs (AMD EPYC).", "r²SCAN relaxation in a fixed cell, 5 runs (72 atoms, 3×3×3 k-mesh): from 2.5 min (9 steps) to 12 min (27 steps) on 16 vCPUs (AMD EPYC), summing to 26 min.", "Together these used 16 vCPU-hours.", "Its runs, timed or not, include those on the perfect crystal, but not any shared ones behind its elements' energies and its competing phases."]}}